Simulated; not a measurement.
{"formula": "NH4KI2", "space_group": "I4_1/amd", "property": "refractive index and optical absorption", "method": {"name": "r²SCAN with spin–orbit coupling, by independent particles, with the shift that would give HSE06's gap without the coupling, and without excitons, local fields or phonons", "program": "dft", "known_error": "In our tests it missed 15 measured gaps of compounds of Tl, Pb or Bi by 0.4 eV on average, mostly too low, and eight refractive indices were 4% too high."}, "notes": ["Each transition is smeared by 0.1 eV, which limits how well an onset is placed.", "The onsets rest on HSE06's gap, which is too narrow in such halides, and leave out excitons, which lower a real edge and so take back part of that error. In our tests on five, that gap lay from 1.5 eV under the measured edge of absorption to 0.3 above it.", "The remaining notes are on the crystal's structure and ground state.", "The gap in r²SCAN is typically 20 to 30% too narrow, by our tests.", "With spin–orbit coupling a gap in r²SCAN is usually too narrow, so it needn't be nearer the real one than the gap without."], "values": {"refractive_index_at_long_wavelengths": 1.71, "electronic_permittivity": 2.93, "refractive_index_at_589_nm": 1.75, "refractive_index_at_589_nm_by_polarisation": {"across c": 1.76, "along c": 1.75}, "birefringence_at_long_wavelengths": 0.012, "birefringence_at_589_nm": 0.012, "abbe_number": 25, "onset_of_direct_absorption_at_1_per_μm_eV": 4.43, "onset_above_band_gap_eV": 0.02, "onset_of_direct_absorption_at_10_per_μm_eV": 5.48, "direct_absorption_at_589_nm_per_μm": 0, "efficiency_of_an_ideal_solar_cell_0.5_μm_thick_by_direct_absorption_percent": 0.0}, "structure": {"origin_choice": 2, "cell": {"a": 7.162, "c": 14.474}, "sites": [["K", "4a", 0, 0.75, 0.125], ["N", "4b", 0, 0.25, 0.375], ["H", "16h", 0, 0.1322, 0.4151], ["I", "8e", 0, 0.25, 0.1241]], "relaxed_in": "r²SCAN", "starting_structure": "a calculated one from the Alexandria database"}, "ground_state": {"method": "r²SCAN", "program": "dft", "energy_above_hull_meV_per_atom": 17, "magnetic_order": "none"}, "notes_on_the_results": {"notes": ["Every transition is moved up by 0.43 eV, which without the coupling would make the least direct gap 4.72 eV, as in HSE06. The coupling narrows r²SCAN's least direct gap by 0.31 eV, to 3.98 eV, which the shift makes 4.41 eV. It narrows r²SCAN's band gap by 0.31 eV, and the same change turns the 4.72 eV in HSE06 into 4.41 eV.", "Up to 11 eV, the mean ε₂, smoothed by 0.1 eV, has peaks of 5.0 at 6.9 eV and 4.4 at 8.1 eV.", "Without the coupling, by the same functional and shift, absorption would reach 1 per μm at 4.72 eV, which is at its band gap of 4.72 eV; the index at 589 nm would be 1.75; the Abbe number would be 25.6; a film's efficiency would be 0.0%."]}, "run_times": {"this_property": ["r²SCAN single point, 2 runs (16 atoms): 5 s (32 k-points) and 9 s (147 k-points) on 4 vCPUs (Intel Xeon).", "HSE06 single point with band energies (16 atoms, 16 k-points, bands at 2 k-points): 10 s on 16 vCPUs (Intel Xeon).", "r²SCAN+SOC single point with band energies (16 atoms, 32 k-points, with a search for the band edges over many further k-points): 26 s on 16 vCPUs (Intel Xeon).", "r²SCAN+SOC single point with independent-particle optics (16 atoms, 75 k-points, 4,800-point k-mesh for the optics, 242 bands): 11 min on 16 vCPUs (Intel Xeon).", "r²SCAN single point with independent-particle optics (16 atoms, 75 k-points, 4,800-point k-mesh for the optics, 121 bands): 83 s on 16 vCPUs (Intel Xeon).", "r²SCAN single point with independent-particle optics (16 atoms, 75 k-points, 121 bands, k·p interpolation between the k-points): 58 s on 4 vCPUs (Intel Xeon).", "Together these used 3.6 vCPU-hours."]}}